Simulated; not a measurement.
{"formula": "Na5SrCl7", "space_group": "Cmcm", "property": "relaxed structure and formation energy", "method": {"name": "r²SCAN", "program": "dft", "known_error": "On oxides and halides in our tests, it missed measured formation enthalpies by 0.07 eV per atom and volumes by 1% on average. Its competing phases and elements may have used any of our builds. Put on one zero, their energies agreed within 0.13 meV per atom in nine of ten, but about one magnetic run in fifty ended in another state."}, "notes": ["A learned potential took the relaxation's first steps, and DFT finished it. No distortion of lower symmetry was looked for, except any that an order of spins or orbitals brings, so the crystal may be unstable against one.", "The hull is built from a list of measured and predicted phases of these elements, in the same method. Most of those were relaxed by a learned potential and then loosely by DFT, which in a few left the potential's cell as it was.", "A label such as Na1 counts that element's sites, in the structure's order.", "The formation energy is relative to bcc Na, fcc Sr (ferromagnetic in r²SCAN, unlike the real metal; the moments lower that metal by about 8 meV per Sr atom) and Cl₂ molecules.", "Our list of phases has no other structure of this formula, so none was compared.", "The gap of a halide in r²SCAN is typically 25 to 35% too narrow, by our tests."], "structure": {"cell": {"a": 3.998, "b": 13.071, "c": 23.345}, "sites": [["Na", "4a", 0, 0, 0], ["Na", "8f", 0, 0.2758, 0.0713], ["Na", "8f", 0, 0.4582, 0.6435], ["Sr", "4c", 0, 0.7948, 0.25], ["Cl", "4c", 0, 0.4532, 0.25], ["Cl", "8f", 0, 0.0933, 0.6114], ["Cl", "8f", 0, 0.1867, 0.1767], ["Cl", "8f", 0, 0.3646, 0.5361]], "relaxed_in": "r²SCAN", "before_relaxation": {"source": "a calculated one from the Alexandria database", "space_group": "Cmcm", "cell": {"a": 4.037, "b": 13.304, "c": 23.713}, "sites": [["Na", "4a", 0, 0, 0], ["Na", "8f", 0, 0.276, 0.0713], ["Na", "8f", 0, 0.4597, 0.6434], ["Sr", "4c", 0, 0.7935, 0.25], ["Cl", "4c", 0, 0.4493, 0.25], ["Cl", "8f", 0, 0.0924, 0.6104], ["Cl", "8f", 0, 0.1878, 0.1773], ["Cl", "8f", 0, 0.3644, 0.5364]]}}, "values": {"formation_energy_eV_per_atom": -2.259, "energy_above_hull_meV_per_atom": 13, "cohesive_energy_eV_per_atom": 3.51, "band_gap_eV": 5.9, "gap_is_direct": true, "least_direct_gap_eV": 5.9, "density_g_per_cm3": 2.45, "volume_Å3_per_atom": 23.46, "magnetic_order": "none", "dimensions_of_bonding": 3, "is_polar": false, "nearest_neighbours_Å": {"Na–Cl": 2.72, "Sr–Cl": 2.88}, "neighbours": {"Na1 and Na3": "6 Cl at 2.74 to 2.87 Å [NaCl₆ octahedron]", "Na2": "6 Cl at 2.72 to 2.84 Å [NaCl₆ octahedron]", "Sr": "8 Cl (2 at 2.88, 4 at 2.99 and 2 at 3.55 Å)", "Cl1": "2 Na at 2.74 Å and 2 Sr at 2.88 Å", "Cl2": "5 Na (2 at 2.77, 2 at 2.79 and 1 at 2.87 Å) and 1 Sr at 3.55 Å", "Cl3": "3 Na (1 at 2.72 and 2 at 2.86 Å) and 2 Sr at 2.99 Å", "Cl4": "6 Na at 2.76 to 2.84 Å"}, "shortest_distances_of_other_pairs_Å": {"Na–Na": 3.86, "Sr–Sr": 4.0}, "lowest_mixture_of_other_formulas": [{"formula": "NaCl", "space_group": "Fm-3m", "share_of_atoms": 0.769, "formation_energy_eV_per_atom": -2.098, "structure_is_from": "the Materials Project"}, {"formula": "SrCl2", "space_group": "Fm-3m", "share_of_atoms": 0.231, "formation_energy_eV_per_atom": -2.853, "structure_is_from": "the Materials Project"}], "energy_above_that_mixture_meV_per_atom": 13}, "notes_on_the_results": {"notes": ["Through its 6 Cl, Na1 shares edges with 12 Na, and corners with 4 Na (Na–Cl–Na 179°) and 2 Sr. Through its 6 Cl, Na2 shares edges with 10 Na and 2 Sr, and corners with 5 Na (Na–Cl–Na 176 to 179°). Through its 6 Cl, Na3 shares edges with 7 Na and 3 Sr, and corners with 4 Na (Na–Cl–Na 130 to 179°) and 2 Sr. Through its 8 Cl, Sr shares faces with 2 Sr, edges with 10 Na, and corners with 6 Na.", "No moments survive from a start with parallel spins.", "The band gap is direct, at Γ."]}, "run_times": {"relaxation_and_ground_state": ["The learned potential PET-MAD, first guess at the structure, which DFT may not use (26 atoms): 11 s on 4 vCPUs (AMD EPYC).", "r²SCAN single point (26 atoms, 20 k-points, spin-polarised): 55 s on 4 vCPUs (Intel Xeon).", "r²SCAN single point (26 atoms, 80 k-points): 15 s on 16 vCPUs (Intel Xeon).", "r²SCAN relaxation (26 atoms, 20 k-points, 4 steps): 14 s on 16 vCPUs (Intel Xeon).", "r²SCAN single point with band energies (26 atoms, 20 k-points, bands at 48 k-points): 24 s on 16 vCPUs (Intel Xeon).", "r²SCAN single point with band energies (26 atoms, 20 k-points, bands at 4 k-points): 29 s on 4 vCPUs (Intel Xeon).", "Together these used 20 vCPU-minutes."]}}